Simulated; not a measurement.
{"material": "amorphous Y₀.₈Ta₀.₂O₁.₇ on 4H-SiC", "family": "amorphous insulators on GaN and silicon carbide", "design": {"channel": "4H-SiC", "host": "Y", "guest": "Ta", "share": 0.2, "nitrogen": 0}, "what": "one periodic stack of amorphous Y₀.₈Ta₀.₂O₁.₇ and 4H-SiC(0001), with two interfaces", "formula": "Ta7Y27C120H24O70Si120", "method": "Quenched from the melt with the learned potential PET-MAD, and partly relaxed in r²SCAN with the channel's inner planes held. The barriers use this stack's line-up, HSE06 edges for the channel, and dielectric-dependent PBE0 edges for the vibrating glass. The channel is two mirrored halves, whose backs are capped with hydrogen and face each other across a gap.", "check_against_measurements": {"summary": "Barriers for holes were compared with 18 photoemission values from three groups, mostly of simple oxides on GaN. A change of insulator within one group's values was 0.63 eV off, against 1.03 eV for predicting no change, but among the metal oxides alone it was hardly better than predicting no change. Barriers for electrons failed the same check (1.6 eV off, no better than no change), and oxynitrides, the interface's own dipole and the other properties are unchecked.", "properties": {"barrier for holes": {"bar": "missed, with an error in a change of 0.63 eV, where 0.5 was allowed and predicting no change gives 1.03", "least_change_taken_as_resolved": "0.65 eV"}}, "failed": {"barrier for electrons": "an error in a change of 1.63 eV, against a bar of 0.50 and 1.60 for predicting no change"}}, "known_limit": "Against 12 measured cases on GaN and SiC, ten of this method's conduction edges were within about 0.8 eV, as often high as low. MgO's was about 3 eV too low, and that of an oxide of Al and Ti 1.5 eV too high. So a change in the barrier for electrons between insulators was no better than predicting none.", "caveats": ["By our own rule, a cell is partly crystallised if its cations' strongest Bragg peak is over half a perfect crystal's. Glassy ones have 0.15 to 0.4 of it, and some lie between.", "The hybrid's gaps of these glasses can miss those of real films by about 2 eV either way. Silica's is 9.9 eV against a measured 8.9 (Afanas'ev and Stesmans, 2000), and MgO's barriers on GaN are 2.3 eV for holes and 0.1 for electrons, against a measured 1.2 and 2.8 (Supardan and colleagues, 2019)."], "quench_ps": 13.8, "partly_crystallised": false, "strongest_bragg_peak_of_the_cations": 0.281, "barriers_ev": {"electrons": 0.269, "holes": 2.432}, "r2scan_gap_at_one_k_point_ev": 2.283, "largest_force_left_ev_angstrom": 0.08, "structure_from_learned_potential": {"lattice_angstrom": [[9.228, 5.328, 0.0], [-9.228, 5.328, 0.0], [0.0, 0.0, 45.013]], "sites_fractional": [["Si", 0.9945, 0.5017, 0.6099], ["Si", 0.1633, 0.8313, 0.6082], ["Si", 0.9953, 0.9956, 0.6087], ["Si", 0.1621, 0.3338, 0.6092], ["Si", 0.3241, 0.6623, 0.6079], ["Si", 0.33, 0.1638, 0.6082], ["Si", 0.4951, 0.4998, 0.6088], ["Si", 0.6673, 0.8319, 0.6071], ["Si", 0.5004, 0.9982, 0.6102], ["Si", 0.6633, 0.329, 0.6108], ["Si", 0.8262, 0.6627, 0.6091], ["Si", 0.832, 0.1636, 0.6106], ["C", 0.1606, 0.6648, 0.5942], ["C", 0.333, 0.998, 0.5952], ["C", 0.1622, 0.1649, 0.5956], ["C", 0.3289, 0.4974, 0.5946], ["C", 0.4974, 0.8307, 0.5956], ["C", 0.4981, 0.3325, 0.596], ["C", 0.6622, 0.6637, 0.5942], ["C", 0.8326, 0.9996, 0.5946], ["C", 0.6657, 0.1648, 0.596], ["C", 0.8272, 0.4963, 0.5956], ["C", 0.9957, 0.8305, 0.595], ["C", 0.9958, 0.3336, 0.596], ["Si", 0.1652, 0.6661, 0.5527], ["Si", 0.3337, 0.9996, 0.5531], ["Si", 0.1657, 0.1663, 0.5531], ["Si", 0.3325, 0.4993, 0.5528], ["Si", 0.4995, 0.8331, 0.5531], ["Si", 0.5002, 0.3334, 0.5534], ["Si", 0.6658, 0.6659, 0.5526], ["Si", 0.8335, 0.0004, 0.5527], ["Si", 0.6667, 0.1667, 0.5536], ["Si", 0.8321, 0.499, 0.5534], ["Si", 0.9991, 0.8328, 0.553], ["Si", 0.999, 0.3335, 0.5535], ["C", 0.1667, 0.5, 0.539], ["C", 0.3333, 0.8333, 0.539], ["C", 0.1667, 1.0, 0.539], ["C", 0.3333, 0.3333, 0.539], ["C", 0.5, 0.6667, 0.539], ["C", 0.5, 0.1667, 0.539], ["C", 0.6667, 0.5, 0.539], ["C", 0.8333, 0.8333, 0.539], ["C", 0.6667, 1.0, 0.539], ["C", 0.8333, 0.3333, 0.539], ["C", 0.0, 0.6667, 0.539], ["C", 0.0, 0.1667, 0.539], ["Si", 0.1667, 0.5, 0.4969], ["Si", 0.3333, 0.8333, 0.4969], ["Si", 0.1667, 1.0, 0.4969], ["Si", 0.3333, 0.3333, 0.4969], ["Si", 0.5, 0.6667, 0.4969], ["Si", 0.5, 0.1667, 0.4969], ["Si", 0.6667, 0.5, 0.4969], ["Si", 0.8333, 0.8333, 0.4969], ["Si", 0.6667, 1.0, 0.4969], ["Si", 0.8333, 0.3333, 0.4969], ["Si", 0.0, 0.6667, 0.4969], ["Si", 0.0, 0.1667, 0.4969], ["C", 0.1667, 0.6667, 0.4829], ["C", 0.3333, 0.0, 0.4829], ["C", 0.1667, 0.1667, 0.4829], ["C", 0.3333, 0.5, 0.4829], ["C", 0.5, 0.8333, 0.4829], ["C", 0.5, 0.3333, 0.4829], ["C", 0.6667, 0.6667, 0.4829], ["C", 0.8333, 0.0, 0.4829], ["C", 0.6667, 0.1667, 0.4829], ["C", 0.8333, 0.5, 0.4829], ["C", 0.0, 0.8333, 0.4829], ["C", 0.0, 0.3333, 0.4829], ["Si", 0.1667, 0.6667, 0.441], ["Si", 0.3333, 0.0, 0.441], ["Si", 0.1667, 0.1667, 0.441], ["Si", 0.3333, 0.5, 0.441], ["Si", 0.5, 0.8333, 0.441], ["Si", 0.5, 0.3333, 0.441], ["Si", 0.6667, 0.6667, 0.441], ["Si", 0.8333, 0.0, 0.441], ["Si", 0.6667, 0.1667, 0.441], ["Si", 0.8333, 0.5, 0.441], ["Si", 0.0, 0.8333, 0.441], ["Si", 0.0, 0.3333, 0.441], ["C", 1.0, 0.5, 0.4271], ["C", 0.1667, 0.8333, 0.4271], ["C", 0.0, 0.0, 0.4271], ["C", 0.1667, 0.3333, 0.4271], ["C", 0.3333, 0.6667, 0.4271], ["C", 0.3333, 0.1667, 0.4271], ["C", 0.5, 0.5, 0.4271], ["C", 0.6667, 0.8333, 0.4271], ["C", 0.5, 1.0, 0.4271], ["C", 0.6667, 0.3333, 0.4271], ["C", 0.8333, 0.6667, 0.4271], ["C", 0.8333, 0.1667, 0.4271], ["Si", 1.0, 0.5, 0.3851], ["Si", 0.1667, 0.8333, 0.3851], ["Si", 0.0, 0.0, 0.3851], ["Si", 0.1667, 0.3333, 0.3851], ["Si", 0.3333, 0.6667, 0.3851], ["Si", 0.3333, 0.1667, 0.3851], ["Si", 0.5, 0.5, 0.3851], ["Si", 0.6667, 0.8333, 0.3851], ["Si", 0.5, 1.0, 0.3851], ["Si", 0.6667, 0.3333, 0.3851], ["Si", 0.8333, 0.6667, 0.3851], ["Si", 0.8333, 0.1667, 0.3851], ["C", 0.1667, 0.6667, 0.3711], ["C", 0.3333, 0.0, 0.3711], ["C", 0.1667, 0.1667, 0.3711], ["C", 0.3333, 0.5, 0.3711], ["C", 0.5, 0.8333, 0.3711], ["C", 0.5, 0.3333, 0.3711], ["C", 0.6667, 0.6667, 0.3711], ["C", 0.8333, 0.0, 0.3711], ["C", 0.6667, 0.1667, 0.3711], ["C", 0.8333, 0.5, 0.3711], ["C", 0.0, 0.8333, 0.3711], ["C", 0.0, 0.3333, 0.3711], ["H", 0.1667, 0.6667, 0.3473], ["H", 0.3333, 0.0, 0.3473], ["H", 0.1667, 0.1667, 0.3473], ["H", 0.3333, 0.5, 0.3473], ["H", 0.5, 0.8333, 0.3473], ["H", 0.5, 0.3333, 0.3473], ["H", 0.6667, 0.6667, 0.3473], ["H", 0.8333, 0.0, 0.3473], ["H", 0.6667, 0.1667, 0.3473], ["H", 0.8333, 0.5, 0.3473], ["H", 0.0, 0.8333, 0.3473], ["H", 0.0, 0.3333, 0.3473], ["Si", 0.0021, 0.5041, 0.0], ["Si", 0.1718, 0.8359, 0.9987], ["Si", 0.0022, 0.0011, 0.0006], ["Si", 0.1732, 0.3396, 0.9989], ["Si", 0.3323, 0.6696, 0.9991], ["Si", 0.3336, 0.1678, 0.9974], ["Si", 0.5058, 0.5013, 0.9986], ["Si", 0.6684, 0.8339, 0.0002], ["Si", 0.507, 0.0024, 0.0], ["Si", 0.6662, 0.3307, 0.9996], ["Si", 0.8373, 0.6687, 0.0004], ["Si", 0.8371, 0.1718, 0.0014], ["C", 0.1686, 0.6698, 0.0141], ["C", 0.3375, 0.003, 0.0125], ["C", 0.1693, 0.17, 0.0132], ["C", 0.3391, 0.5052, 0.0129], ["C", 0.5011, 0.833, 0.0135], ["C", 0.4995, 0.3329, 0.0131], ["C", 0.6695, 0.6684, 0.0136], ["C", 0.8345, 0.0014, 0.0141], ["C", 0.6696, 0.1678, 0.0149], ["C", 0.8336, 0.4998, 0.0139], ["C", 0.0049, 0.8351, 0.0138], ["C", 0.0049, 0.3377, 0.0134], ["Si", 0.1671, 0.6675, 0.0559], ["Si", 0.3339, 0.0008, 0.0552], ["Si", 0.1677, 0.1676, 0.0554], ["Si", 0.3345, 0.501, 0.0553], ["Si", 0.4999, 0.8329, 0.0558], ["Si", 0.4993, 0.333, 0.0553], ["Si", 0.6667, 0.6667, 0.0558], ["Si", 0.8333, 0.0001, 0.0561], ["Si", 0.6669, 0.1669, 0.0563], ["Si", 0.8333, 0.4998, 0.0558], ["Si", 0.0013, 0.8335, 0.0558], ["Si", 0.0011, 0.3342, 0.0557], ["C", 0.1667, 0.5, 0.0698], ["C", 0.3333, 0.8333, 0.0698], ["C", 0.1667, 1.0, 0.0698], ["C", 0.3333, 0.3333, 0.0698], ["C", 0.5, 0.6667, 0.0698], ["C", 0.5, 0.1667, 0.0698], ["C", 0.6667, 0.5, 0.0698], ["C", 0.8333, 0.8333, 0.0698], ["C", 0.6667, 1.0, 0.0698], ["C", 0.8333, 0.3333, 0.0698], ["C", 0.0, 0.6667, 0.0698], ["C", 0.0, 0.1667, 0.0698], ["Si", 0.1667, 0.5, 0.1119], ["Si", 0.3333, 0.8333, 0.1119], ["Si", 0.1667, 1.0, 0.1119], ["Si", 0.3333, 0.3333, 0.1119], ["Si", 0.5, 0.6667, 0.1119], ["Si", 0.5, 0.1667, 0.1119], ["Si", 0.6667, 0.5, 0.1119], ["Si", 0.8333, 0.8333, 0.1119], ["Si", 0.6667, 1.0, 0.1119], ["Si", 0.8333, 0.3333, 0.1119], ["Si", 0.0, 0.6667, 0.1119], ["Si", 0.0, 0.1667, 0.1119], ["C", 0.1667, 0.6667, 0.1259], ["C", 0.3333, 0.0, 0.1259], ["C", 0.1667, 0.1667, 0.1259], ["C", 0.3333, 0.5, 0.1259], ["C", 0.5, 0.8333, 0.1259], ["C", 0.5, 0.3333, 0.1259], ["C", 0.6667, 0.6667, 0.1259], ["C", 0.8333, 0.0, 0.1259], ["C", 0.6667, 0.1667, 0.1259], ["C", 0.8333, 0.5, 0.1259], ["C", 0.0, 0.8333, 0.1259], ["C", 0.0, 0.3333, 0.1259], ["Si", 0.1667, 0.6667, 0.1678], ["Si", 0.3333, 0.0, 0.1678], ["Si", 0.1667, 0.1667, 0.1678], ["Si", 0.3333, 0.5, 0.1678], ["Si", 0.5, 0.8333, 0.1678], ["Si", 0.5, 0.3333, 0.1678], ["Si", 0.6667, 0.6667, 0.1678], ["Si", 0.8333, 0.0, 0.1678], ["Si", 0.6667, 0.1667, 0.1678], ["Si", 0.8333, 0.5, 0.1678], ["Si", 0.0, 0.8333, 0.1678], ["Si", 0.0, 0.3333, 0.1678], ["C", 1.0, 0.5, 0.1817], ["C", 0.1667, 0.8333, 0.1817], ["C", 0.0, 0.0, 0.1817], ["C", 0.1667, 0.3333, 0.1817], ["C", 0.3333, 0.6667, 0.1817], ["C", 0.3333, 0.1667, 0.1817], ["C", 0.5, 0.5, 0.1817], ["C", 0.6667, 0.8333, 0.1817], ["C", 0.5, 1.0, 0.1817], ["C", 0.6667, 0.3333, 0.1817], ["C", 0.8333, 0.6667, 0.1817], ["C", 0.8333, 0.1667, 0.1817], ["Si", 1.0, 0.5, 0.2237], ["Si", 0.1667, 0.8333, 0.2237], ["Si", 0.0, 0.0, 0.2237], ["Si", 0.1667, 0.3333, 0.2237], ["Si", 0.3333, 0.6667, 0.2237], ["Si", 0.3333, 0.1667, 0.2237], ["Si", 0.5, 0.5, 0.2237], ["Si", 0.6667, 0.8333, 0.2237], ["Si", 0.5, 1.0, 0.2237], ["Si", 0.6667, 0.3333, 0.2237], ["Si", 0.8333, 0.6667, 0.2237], ["Si", 0.8333, 0.1667, 0.2237], ["C", 0.1667, 0.6667, 0.2378], ["C", 0.3333, 0.0, 0.2378], ["C", 0.1667, 0.1667, 0.2378], ["C", 0.3333, 0.5, 0.2378], ["C", 0.5, 0.8333, 0.2378], ["C", 0.5, 0.3333, 0.2378], ["C", 0.6667, 0.6667, 0.2378], ["C", 0.8333, 0.0, 0.2378], ["C", 0.6667, 0.1667, 0.2378], ["C", 0.8333, 0.5, 0.2378], ["C", 0.0, 0.8333, 0.2378], ["C", 0.0, 0.3333, 0.2378], ["H", 0.1667, 0.6667, 0.2615], ["H", 0.3333, 0.0, 0.2615], ["H", 0.1667, 0.1667, 0.2615], ["H", 0.3333, 0.5, 0.2615], ["H", 0.5, 0.8333, 0.2615], ["H", 0.5, 0.3333, 0.2615], ["H", 0.6667, 0.6667, 0.2615], ["H", 0.8333, 0.0, 0.2615], ["H", 0.6667, 0.1667, 0.2615], ["H", 0.8333, 0.5, 0.2615], ["H", 0.0, 0.8333, 0.2615], ["H", 0.0, 0.3333, 0.2615], ["O", 0.2906, 0.3492, 0.9039], ["O", 0.1238, 0.9846, 0.9068], ["Y", 0.8452, 0.4026, 0.7435], ["Y", 0.4314, 0.1725, 0.7413], ["O", 0.4106, 0.0787, 0.8798], ["Y", 0.1487, 0.7447, 0.7467], ["O", 0.3211, 0.1573, 0.9606], ["O", 0.9759, 0.6491, 0.9144], ["O", 0.7554, 0.5304, 0.7619], ["O", 0.1634, 0.5279, 0.9096], ["O", 0.873, 0.243, 0.7758], ["O", 0.4461, 0.6652, 0.8792], ["O", 0.7089, 0.8848, 0.763], ["O", 0.5478, 0.0276, 0.7779], ["Y", 0.6937, 0.1649, 0.6813], ["O", 0.0136, 0.5221, 0.9639], ["O", 0.6819, 0.8316, 0.6438], ["O", 0.3648, 0.2077, 0.6988], ["O", 0.6491, 0.3226, 0.7144], ["O", 0.8944, 0.2712, 0.7093], ["Y", 0.0633, 0.4104, 0.8018], ["Ta", 0.7189, 0.0137, 0.9396], ["O", 0.1896, 0.3526, 0.9627], ["Y", 0.0899, 0.4513, 0.6814], ["Y", 0.7081, 0.4895, 0.9333], ["O", 0.6496, 0.6168, 0.8094], ["O", 0.1556, 0.8657, 0.7061], ["O", 0.4606, 0.5022, 0.7643], ["Ta", 0.4681, 0.4363, 0.8055], ["O", 0.0055, 0.5691, 0.713], ["Y", 0.3745, 0.5388, 0.9326], ["O", 0.5963, 0.0116, 0.9099], ["O", 0.4928, 0.5091, 0.6456], ["O", 0.5261, 0.0031, 0.9639], ["O", 0.6571, 0.319, 0.648], ["Y", 0.9865, 0.6993, 0.6768], ["Y", 0.004, 0.1904, 0.7421], ["O", 0.2996, 0.6266, 0.7022], ["O", 0.1621, 0.4056, 0.7595], ["O", 0.1955, 0.1435, 0.7547], ["Y", 0.556, 0.4012, 0.6804], ["O", 0.0674, 0.43, 0.8493], ["Y", 0.2697, 0.454, 0.8652], ["Ta", 0.1163, 0.0147, 0.7865], ["O", 0.5122, 0.5664, 0.7104], ["O", 0.4859, 0.0312, 0.7124], ["Y", 0.5827, 0.284, 0.8589], ["O", 0.3438, 0.6951, 0.7547], ["Y", 0.1709, 0.1831, 0.6753], ["Y", 0.6463, 0.6863, 0.8604], ["Y", 0.1795, 0.9076, 0.8676], ["O", 0.6703, 0.8901, 0.8432], ["Y", 0.5344, 0.8939, 0.7402], ["Y", 0.913, 0.8319, 0.9279], ["Y", 0.9373, 0.5106, 0.8718], ["O", 0.2892, 0.967, 0.7705], ["Y", 0.4814, 0.6867, 0.6712], ["O", 0.999, 0.9973, 0.9647], ["Ta", 0.8257, 0.9117, 0.6778], ["O", 0.6705, 0.843, 0.9626], ["O", 0.1827, 0.8337, 0.9616], ["O", 0.3173, 0.6699, 0.9621], ["O", 0.2737, 0.8151, 0.9049], ["O", 0.8146, 0.7577, 0.6995], ["O", 0.1573, 0.336, 0.6458], ["O", 0.3232, 0.158, 0.6445], ["O", 0.5058, 0.9996, 0.6469], ["O", 0.9861, 0.9889, 0.6464], ["Ta", 0.3253, 0.5194, 0.7353], ["O", 0.9938, 0.8236, 0.7737], ["O", 0.7874, 0.4266, 0.8338], ["O", 0.6599, 0.321, 0.9641], ["O", 0.4673, 0.2568, 0.797], ["O", 0.0212, 0.5659, 0.7798], ["O", 0.7145, 0.6711, 0.9045], ["O", 0.8676, 0.0209, 0.917], ["O", 0.5184, 0.5056, 0.9619], ["O", 0.838, 0.6716, 0.9644], ["O", 0.161, 0.8321, 0.6446], ["O", 0.2286, 0.0366, 0.8221], ["Y", 0.87, 0.6149, 0.8059], ["Y", 0.383, 0.0238, 0.9298], ["O", 0.8326, 0.1736, 0.9644], ["O", 0.1997, 0.3507, 0.7083], ["O", 0.2893, 0.4235, 0.8145], ["O", 0.7267, 0.379, 0.8946], ["Y", 0.1418, 0.1715, 0.9322], ["Ta", 0.1399, 0.6581, 0.9335], ["Ta", 0.4133, 0.025, 0.8079], ["O", 0.9926, 0.516, 0.6464], ["O", 0.9834, 0.0745, 0.796], ["O", 0.5845, 0.1022, 0.8323], ["O", 0.9704, 0.056, 0.7015], ["Y", 0.7426, 0.0259, 0.8024], ["O", 0.489, 0.4331, 0.8492], ["O", 0.6643, 0.915, 0.6963], ["O", 0.3304, 0.8573, 0.8306], ["Y", 0.4942, 0.8999, 0.8684], ["Y", 0.6956, 0.6771, 0.7472], ["Y", 0.33, 0.9894, 0.6754], ["O", 0.8183, 0.6618, 0.645], ["O", 0.983, 0.7189, 0.8489], ["O", 0.8321, 0.152, 0.6469], ["O", 0.3076, 0.6514, 0.6437]]}, "structure_after_r2scan": {"lattice_angstrom": [[9.228, 5.328, 0.0], [-9.228, 5.328, 0.0], [0.0, 0.0, 45.013]], "sites_fractional": [["Si", 0.9938, 0.5006, 0.6098], ["Si", 0.1652, 0.8311, 0.6085], ["Si", 0.9971, 0.9955, 0.6087], ["Si", 0.1613, 0.3333, 0.6091], ["Si", 0.323, 0.6599, 0.6082], ["Si", 0.3285, 0.1627, 0.6079], ["Si", 0.4937, 0.5002, 0.6091], ["Si", 0.6695, 0.8315, 0.6072], ["Si", 0.5005, 0.996, 0.6102], ["Si", 0.6624, 0.3272, 0.6103], ["Si", 0.8232, 0.6568, 0.6099], ["Si", 0.8322, 0.161, 0.6107], ["C", 0.1611, 0.6642, 0.5944], ["C", 0.3335, 0.9976, 0.5951], ["C", 0.162, 0.1647, 0.5952], ["C", 0.328, 0.4966, 0.5944], ["C", 0.4975, 0.8284, 0.596], ["C", 0.4973, 0.3323, 0.5961], ["C", 0.6626, 0.6627, 0.5945], ["C", 0.8337, 0.9988, 0.5945], ["C", 0.6657, 0.1629, 0.5961], ["C", 0.8267, 0.4943, 0.5952], ["C", 0.9948, 0.8277, 0.596], ["C", 0.9947, 0.3321, 0.5961], ["Si", 0.1654, 0.666, 0.5528], ["Si", 0.3338, 0.9994, 0.5531], ["Si", 0.1655, 0.1664, 0.553], ["Si", 0.3324, 0.4992, 0.5528], ["Si", 0.4994, 0.8324, 0.5532], ["Si", 0.5, 0.3336, 0.5534], ["Si", 0.666, 0.6656, 0.5528], ["Si", 0.8338, 0.0003, 0.5527], ["Si", 0.6669, 0.1663, 0.5536], ["Si", 0.832, 0.4987, 0.5533], ["Si", 0.9987, 0.8319, 0.5533], ["Si", 0.9986, 0.3331, 0.5535], ["C", 0.1667, 0.5, 0.539], ["C", 0.3333, 0.8333, 0.539], ["C", 0.1667, 1.0, 0.539], ["C", 0.3333, 0.3333, 0.539], ["C", 0.5, 0.6667, 0.539], ["C", 0.5, 0.1667, 0.539], ["C", 0.6667, 0.5, 0.539], ["C", 0.8333, 0.8333, 0.539], ["C", 0.6667, 1.0, 0.539], ["C", 0.8333, 0.3333, 0.539], ["C", 0.0, 0.6667, 0.539], ["C", 0.0, 0.1667, 0.539], ["Si", 0.1667, 0.5, 0.4969], ["Si", 0.3333, 0.8333, 0.4969], ["Si", 0.1667, 1.0, 0.4969], ["Si", 0.3333, 0.3333, 0.4969], ["Si", 0.5, 0.6667, 0.4969], ["Si", 0.5, 0.1667, 0.4969], ["Si", 0.6667, 0.5, 0.4969], ["Si", 0.8333, 0.8333, 0.4969], ["Si", 0.6667, 1.0, 0.4969], ["Si", 0.8333, 0.3333, 0.4969], ["Si", 0.0, 0.6667, 0.4969], ["Si", 0.0, 0.1667, 0.4969], ["C", 0.1667, 0.6667, 0.4829], ["C", 0.3333, 0.0, 0.4829], ["C", 0.1667, 0.1667, 0.4829], ["C", 0.3333, 0.5, 0.4829], ["C", 0.5, 0.8333, 0.4829], ["C", 0.5, 0.3333, 0.4829], ["C", 0.6667, 0.6667, 0.4829], ["C", 0.8333, 0.0, 0.4829], ["C", 0.6667, 0.1667, 0.4829], ["C", 0.8333, 0.5, 0.4829], ["C", 0.0, 0.8333, 0.4829], ["C", 0.0, 0.3333, 0.4829], ["Si", 0.1667, 0.6667, 0.441], ["Si", 0.3333, 0.0, 0.441], ["Si", 0.1667, 0.1667, 0.441], ["Si", 0.3333, 0.5, 0.441], ["Si", 0.5, 0.8333, 0.441], ["Si", 0.5, 0.3333, 0.441], ["Si", 0.6667, 0.6667, 0.441], ["Si", 0.8333, 0.0, 0.441], ["Si", 0.6667, 0.1667, 0.441], ["Si", 0.8333, 0.5, 0.441], ["Si", 0.0, 0.8333, 0.441], ["Si", 0.0, 0.3333, 0.441], ["C", 1.0, 0.5, 0.4271], ["C", 0.1667, 0.8333, 0.4271], ["C", 0.0, 0.0, 0.4271], ["C", 0.1667, 0.3333, 0.4271], ["C", 0.3333, 0.6667, 0.4271], ["C", 0.3333, 0.1667, 0.4271], ["C", 0.5, 0.5, 0.4271], ["C", 0.6667, 0.8333, 0.4271], ["C", 0.5, 1.0, 0.4271], ["C", 0.6667, 0.3333, 0.4271], ["C", 0.8333, 0.6667, 0.4271], ["C", 0.8333, 0.1667, 0.4271], ["Si", 1.0, 0.5, 0.3851], ["Si", 0.1667, 0.8333, 0.3851], ["Si", 0.0, 0.0, 0.3851], ["Si", 0.1667, 0.3333, 0.3851], ["Si", 0.3333, 0.6667, 0.3851], ["Si", 0.3333, 0.1667, 0.3851], ["Si", 0.5, 0.5, 0.3851], ["Si", 0.6667, 0.8333, 0.3851], ["Si", 0.5, 1.0, 0.3851], ["Si", 0.6667, 0.3333, 0.3851], ["Si", 0.8333, 0.6667, 0.3851], ["Si", 0.8333, 0.1667, 0.3851], ["C", 0.1667, 0.6667, 0.3711], ["C", 0.3333, 0.0, 0.3711], ["C", 0.1667, 0.1667, 0.3711], ["C", 0.3333, 0.5, 0.3711], ["C", 0.5, 0.8333, 0.3711], ["C", 0.5, 0.3333, 0.3711], ["C", 0.6667, 0.6667, 0.3711], ["C", 0.8333, 0.0, 0.3711], ["C", 0.6667, 0.1667, 0.3711], ["C", 0.8333, 0.5, 0.3711], ["C", 0.0, 0.8333, 0.3711], ["C", 0.0, 0.3333, 0.3711], ["H", 0.1667, 0.6667, 0.3473], ["H", 0.3333, 0.0, 0.3473], ["H", 0.1667, 0.1667, 0.3473], ["H", 0.3333, 0.5, 0.3473], ["H", 0.5, 0.8333, 0.3473], ["H", 0.5, 0.3333, 0.3473], ["H", 0.6667, 0.6667, 0.3473], ["H", 0.8333, 0.0, 0.3473], ["H", 0.6667, 0.1667, 0.3473], ["H", 0.8333, 0.5, 0.3473], ["H", 0.0, 0.8333, 0.3473], ["H", 0.0, 0.3333, 0.3473], ["Si", 0.0028, 0.5054, 0.9997], ["Si", 0.1721, 0.8369, 0.999], ["Si", 0.0029, 0.002, 0.0005], ["Si", 0.1735, 0.34, 0.9992], ["Si", 0.3328, 0.6708, 0.9996], ["Si", 0.3342, 0.1687, 0.9976], ["Si", 0.5072, 0.502, 0.999], ["Si", 0.6686, 0.8347, 0.0005], ["Si", 0.5072, 0.0032, 0.0001], ["Si", 0.6665, 0.3316, 0.9994], ["Si", 0.8378, 0.67, 0.0004], ["Si", 0.8372, 0.1721, 0.0013], ["C", 0.1687, 0.6703, 0.0142], ["C", 0.3381, 0.0038, 0.0125], ["C", 0.1696, 0.1705, 0.0132], ["C", 0.3396, 0.5059, 0.0129], ["C", 0.5016, 0.834, 0.0136], ["C", 0.5002, 0.3334, 0.0131], ["C", 0.6703, 0.6696, 0.0137], ["C", 0.8352, 0.0022, 0.0139], ["C", 0.6702, 0.169, 0.0147], ["C", 0.8342, 0.5007, 0.0135], ["C", 0.0052, 0.8362, 0.0137], ["C", 0.005, 0.3384, 0.0131], ["Si", 0.1669, 0.6674, 0.0559], ["Si", 0.3341, 0.0009, 0.0552], ["Si", 0.1676, 0.1676, 0.0554], ["Si", 0.3347, 0.5011, 0.0554], ["Si", 0.4999, 0.833, 0.0558], ["Si", 0.4994, 0.3329, 0.0553], ["Si", 0.6669, 0.6669, 0.0558], ["Si", 0.8334, 0.0001, 0.056], ["Si", 0.667, 0.1671, 0.0561], ["Si", 0.8333, 0.4998, 0.0556], ["Si", 0.0013, 0.8336, 0.0557], ["Si", 0.0009, 0.3343, 0.0556], ["C", 0.1667, 0.5, 0.0698], ["C", 0.3333, 0.8333, 0.0698], ["C", 0.1667, 1.0, 0.0698], ["C", 0.3333, 0.3333, 0.0698], ["C", 0.5, 0.6667, 0.0698], ["C", 0.5, 0.1667, 0.0698], ["C", 0.6667, 0.5, 0.0698], ["C", 0.8333, 0.8333, 0.0698], ["C", 0.6667, 1.0, 0.0698], ["C", 0.8333, 0.3333, 0.0698], ["C", 0.0, 0.6667, 0.0698], ["C", 0.0, 0.1667, 0.0698], ["Si", 0.1667, 0.5, 0.1119], ["Si", 0.3333, 0.8333, 0.1119], ["Si", 0.1667, 1.0, 0.1119], ["Si", 0.3333, 0.3333, 0.1119], ["Si", 0.5, 0.6667, 0.1119], ["Si", 0.5, 0.1667, 0.1119], ["Si", 0.6667, 0.5, 0.1119], ["Si", 0.8333, 0.8333, 0.1119], ["Si", 0.6667, 1.0, 0.1119], ["Si", 0.8333, 0.3333, 0.1119], ["Si", 0.0, 0.6667, 0.1119], ["Si", 0.0, 0.1667, 0.1119], ["C", 0.1667, 0.6667, 0.1259], ["C", 0.3333, 0.0, 0.1259], ["C", 0.1667, 0.1667, 0.1259], ["C", 0.3333, 0.5, 0.1259], ["C", 0.5, 0.8333, 0.1259], ["C", 0.5, 0.3333, 0.1259], ["C", 0.6667, 0.6667, 0.1259], ["C", 0.8333, 0.0, 0.1259], ["C", 0.6667, 0.1667, 0.1259], ["C", 0.8333, 0.5, 0.1259], ["C", 0.0, 0.8333, 0.1259], ["C", 0.0, 0.3333, 0.1259], ["Si", 0.1667, 0.6667, 0.1678], ["Si", 0.3333, 0.0, 0.1678], ["Si", 0.1667, 0.1667, 0.1678], ["Si", 0.3333, 0.5, 0.1678], ["Si", 0.5, 0.8333, 0.1678], ["Si", 0.5, 0.3333, 0.1678], ["Si", 0.6667, 0.6667, 0.1678], ["Si", 0.8333, 0.0, 0.1678], ["Si", 0.6667, 0.1667, 0.1678], ["Si", 0.8333, 0.5, 0.1678], ["Si", 0.0, 0.8333, 0.1678], ["Si", 0.0, 0.3333, 0.1678], ["C", 1.0, 0.5, 0.1817], ["C", 0.1667, 0.8333, 0.1817], ["C", 0.0, 0.0, 0.1817], ["C", 0.1667, 0.3333, 0.1817], ["C", 0.3333, 0.6667, 0.1817], ["C", 0.3333, 0.1667, 0.1817], ["C", 0.5, 0.5, 0.1817], ["C", 0.6667, 0.8333, 0.1817], ["C", 0.5, 1.0, 0.1817], ["C", 0.6667, 0.3333, 0.1817], ["C", 0.8333, 0.6667, 0.1817], ["C", 0.8333, 0.1667, 0.1817], ["Si", 1.0, 0.5, 0.2237], ["Si", 0.1667, 0.8333, 0.2237], ["Si", 0.0, 0.0, 0.2237], ["Si", 0.1667, 0.3333, 0.2237], ["Si", 0.3333, 0.6667, 0.2237], ["Si", 0.3333, 0.1667, 0.2237], ["Si", 0.5, 0.5, 0.2237], ["Si", 0.6667, 0.8333, 0.2237], ["Si", 0.5, 1.0, 0.2237], ["Si", 0.6667, 0.3333, 0.2237], ["Si", 0.8333, 0.6667, 0.2237], ["Si", 0.8333, 0.1667, 0.2237], ["C", 0.1667, 0.6667, 0.2378], ["C", 0.3333, 0.0, 0.2378], ["C", 0.1667, 0.1667, 0.2378], ["C", 0.3333, 0.5, 0.2378], ["C", 0.5, 0.8333, 0.2378], ["C", 0.5, 0.3333, 0.2378], ["C", 0.6667, 0.6667, 0.2378], ["C", 0.8333, 0.0, 0.2378], ["C", 0.6667, 0.1667, 0.2378], ["C", 0.8333, 0.5, 0.2378], ["C", 0.0, 0.8333, 0.2378], ["C", 0.0, 0.3333, 0.2378], ["H", 0.1667, 0.6667, 0.2615], ["H", 0.3333, 0.0, 0.2615], ["H", 0.1667, 0.1667, 0.2615], ["H", 0.3333, 0.5, 0.2615], ["H", 0.5, 0.8333, 0.2615], ["H", 0.5, 0.3333, 0.2615], ["H", 0.6667, 0.6667, 0.2615], ["H", 0.8333, 0.0, 0.2615], ["H", 0.6667, 0.1667, 0.2615], ["H", 0.8333, 0.5, 0.2615], ["H", 0.0, 0.8333, 0.2615], ["H", 0.0, 0.3333, 0.2615], ["O", 0.2938, 0.3556, 0.9037], ["O", 0.1279, 0.9925, 0.9062], ["Y", 0.8649, 0.4272, 0.7429], ["Y", 0.4523, 0.2054, 0.7387], ["O", 0.4221, 0.0962, 0.8798], ["Y", 0.1659, 0.7678, 0.7452], ["O", 0.322, 0.1592, 0.9606], ["O", 0.9797, 0.6534, 0.9149], ["O", 0.7686, 0.5498, 0.7614], ["O", 0.1766, 0.5405, 0.9095], ["O", 0.8913, 0.2676, 0.7756], ["O", 0.458, 0.6847, 0.8765], ["O", 0.7215, 0.9042, 0.7621], ["O", 0.5641, 0.0458, 0.7778], ["Y", 0.7084, 0.1854, 0.6815], ["O", 0.016, 0.5254, 0.9635], ["O", 0.6904, 0.8356, 0.6438], ["O", 0.3963, 0.2449, 0.6963], ["O", 0.673, 0.3506, 0.7131], ["O", 0.9124, 0.296, 0.7088], ["Y", 0.0822, 0.4377, 0.8011], ["Ta", 0.7175, 0.0133, 0.9398], ["O", 0.1913, 0.3539, 0.9629], ["Y", 0.114, 0.4823, 0.6798], ["Y", 0.7154, 0.4931, 0.9334], ["O", 0.6634, 0.6374, 0.8088], ["O", 0.1678, 0.8931, 0.7054], ["O", 0.4729, 0.5132, 0.7634], ["Ta", 0.4833, 0.4566, 0.8054], ["O", 0.0201, 0.5959, 0.7119], ["Y", 0.373, 0.5363, 0.9346], ["O", 0.5993, 0.0167, 0.9095], ["O", 0.49, 0.5155, 0.6458], ["O", 0.527, 0.0036, 0.9639], ["O", 0.6555, 0.3166, 0.6474], ["Y", 0.9939, 0.7238, 0.6765], ["Y", 0.0223, 0.2161, 0.7418], ["O", 0.3171, 0.6632, 0.7035], ["O", 0.1783, 0.4293, 0.759], ["O", 0.2131, 0.1661, 0.7521], ["Y", 0.5976, 0.4432, 0.6779], ["O", 0.0807, 0.4506, 0.8487], ["Y", 0.2807, 0.4708, 0.8656], ["Ta", 0.1338, 0.0348, 0.7839], ["O", 0.5309, 0.6019, 0.7105], ["O", 0.5004, 0.0568, 0.7122], ["Y", 0.5948, 0.3017, 0.8584], ["O", 0.3638, 0.7161, 0.7566], ["Y", 0.1923, 0.2065, 0.6761], ["Y", 0.6583, 0.703, 0.8601], ["Y", 0.1934, 0.9271, 0.8667], ["O", 0.6863, 0.9099, 0.842], ["Y", 0.5471, 0.9143, 0.7394], ["Y", 0.918, 0.835, 0.9278], ["Y", 0.9481, 0.5274, 0.8713], ["O", 0.3078, 0.9925, 0.7689], ["Y", 0.4911, 0.7097, 0.6707], ["O", 0.0025, 0.0, 0.9645], ["Ta", 0.8375, 0.9442, 0.6769], ["O", 0.6692, 0.8431, 0.9627], ["O", 0.1844, 0.8365, 0.9618], ["O", 0.3186, 0.6729, 0.9625], ["O", 0.2754, 0.826, 0.9049], ["O", 0.8261, 0.7856, 0.6976], ["O", 0.1562, 0.3389, 0.6456], ["O", 0.3162, 0.1536, 0.6439], ["O", 0.5076, 0.9938, 0.6469], ["O", 0.9934, 0.9922, 0.6464], ["Ta", 0.3439, 0.5458, 0.7354], ["O", 0.0097, 0.8431, 0.7716], ["O", 0.7996, 0.4492, 0.8332], ["O", 0.6592, 0.322, 0.9637], ["O", 0.4827, 0.2757, 0.7979], ["O", 0.0375, 0.5909, 0.7787], ["O", 0.7211, 0.6753, 0.9039], ["O", 0.8657, 0.0194, 0.917], ["O", 0.521, 0.5066, 0.9623], ["O", 0.8395, 0.6744, 0.9643], ["O", 0.1701, 0.8357, 0.6449], ["O", 0.2389, 0.0558, 0.8204], ["Y", 0.8852, 0.6366, 0.8052], ["Y", 0.3911, 0.0332, 0.9297], ["O", 0.8341, 0.1723, 0.9643], ["O", 0.2232, 0.3832, 0.7072], ["O", 0.3062, 0.4469, 0.8145], ["O", 0.7386, 0.3881, 0.894], ["Y", 0.1429, 0.1745, 0.9321], ["Ta", 0.1461, 0.6661, 0.9338], ["Ta", 0.43, 0.0503, 0.8067], ["O", 0.9908, 0.5163, 0.6462], ["O", 0.9987, 0.0928, 0.7929], ["O", 0.5989, 0.1224, 0.8319], ["O", 0.9858, 0.0831, 0.7008], ["Y", 0.7585, 0.0465, 0.8014], ["O", 0.5042, 0.4526, 0.8491], ["O", 0.6739, 0.9426, 0.6956], ["O", 0.3444, 0.883, 0.83], ["Y", 0.509, 0.9178, 0.8666], ["Y", 0.712, 0.7, 0.7468], ["Y", 0.3435, 0.006, 0.6743], ["O", 0.8053, 0.6387, 0.6461], ["O", 0.9974, 0.7372, 0.8486], ["O", 0.8321, 0.1425, 0.6473], ["O", 0.3054, 0.6472, 0.6443]]}, "definitions": "The barrier for holes is the channel's valence edge less the insulator's, and that for electrons is the insulator's conduction edge less the channel's. By our own rule, the glass's valence edge passes over one filled level for every 20 anions, which in oxides usually puts it 0.2 to 0.7 eV under the highest, and with nitrogen can put it further. Its conduction edge passes over up to as many empty levels that are spread over fewer than ten atoms.", "run_times": ["r²SCAN and HSE06 on the channel's crystal (8 atoms): 8 s on 16 vCPUs (Intel Xeon).", "melt, quench and vibrations of the glass with PET-MAD, 6 runs (97 atoms): 1,615 to 3,636 s each on 4 vCPUs (AMD EPYC).", "r²SCAN relaxation of the glass in the DFT code, 6 runs (97 atoms): 122 to 611 s each on 16 vCPUs (AMD EPYC, Intel Xeon).", "levels of the glass in the DFT code, once with HSE06 and twice with dielectric-dependent PBE0, 6 runs (97 atoms): 213 to 469 s each on 16 vCPUs (AMD EPYC, Intel Xeon).", "melt and quench of the insulator on the channel with PET-MAD, 10 runs (272 atoms): 866 to 3,555 s each on 16 vCPUs (AMD EPYC).", "r²SCAN relaxation of the stack in the DFT code, 10 runs (368 atoms): 270 to 540 s each on 16 vCPUs (Intel Xeon)."]}